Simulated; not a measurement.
{"formula": "Ba3SiO5", "space_group": "P-43m", "property": "relaxed structure and formation energy", "method": {"name": "r²SCAN", "program": "dft", "known_error": "On oxides and halides in our tests, it missed measured formation enthalpies by 0.07 eV per atom and volumes by 1% on average. Its competing phases and elements may have used any of our builds. Put on one zero, their energies agreed within 0.13 meV per atom in nine of ten, but about one magnetic run in fifty ended in another state."}, "notes": ["The hull is built from a list of measured and predicted phases of these elements, in the same method. Most of those were relaxed by a learned potential and then loosely by DFT, which in a few left the potential's cell as it was.", "A label such as O1 counts that element's sites, in the structure's order.", "The formation energy is relative to bcc Ba, diamond Si and O₂ molecules.", "The gap in r²SCAN is typically 20 to 30% too narrow, by our tests."], "caution": "Some of these results are doubtful; see the notes after them.", "values": {"formation_energy_eV_per_atom": -3.068, "energy_above_hull_meV_per_atom": 89, "cohesive_energy_eV_per_atom": 5.84, "band_gap_eV": 3.46, "gap_is_direct": true, "least_direct_gap_eV": 3.46, "density_g_per_cm3": 5.22, "volume_Å3_per_atom": 18.37, "magnetic_order": "none", "dimensions_of_bonding": 3, "is_polar": false, "nearest_neighbours_Å": {"Si–O": 1.64, "Ba–O": 2.71}, "neighbours": {"Ba": "6 O (4 at 2.71 and 2 at 2.74 Å)", "Si": "4 O at 1.64 Å [SiO₄ tetrahedron]", "O1": "6 Ba at 2.74 Å", "O2": "1 Si at 1.64 Å and 3 Ba at 2.71 Å"}, "shortest_distances_of_other_pairs_Å": {"Ba–Ba": 3.88, "Ba–Si": 3.88}, "lowest_mixture_of_other_formulas": [{"formula": "Ba2SiO4", "space_group": "Pnma", "share_of_atoms": 0.778, "formation_energy_eV_per_atom": -3.263, "structure_is_from": "the Materials Project"}, {"formula": "BaO", "space_group": "Fm-3m", "share_of_atoms": 0.222, "formation_energy_eV_per_atom": -2.759, "structure_is_from": "the Materials Project"}], "energy_above_that_mixture_meV_per_atom": 84}, "measured": ["Measured on Ba3SiO5 (I4/mcm): volume 16.62 Å³/atom (diffraction)."], "structure": {"cell": {"a": 5.488}, "sites": [["Ba", "3c", 0, 0.5, 0.5], ["Si", "1a", 0, 0, 0], ["O", "1b", 0.5, 0.5, 0.5], ["O", "4e", 0.173, 0.173, 0.173]], "relaxed_in": "r²SCAN", "before_relaxation": {"source": "a calculated one from the Open Quantum Materials Database", "space_group": "P-43m", "cell": {"a": 5.484}, "sites": [["Ba", "3c", 0, 0.5, 0.5], ["Si", "1a", 0, 0, 0], ["O", "1b", 0.5, 0.5, 0.5], ["O", "4e", 0.1742, 0.1742, 0.1742]]}}, "notes_on_the_results": {"notes": ["A learned potential took the relaxation's first steps, and DFT finished it. Its relaxation looked for no distortion of lower symmetry, except any that an order of spins or orbitals brings. A separate calculation of its harmonic phonons, in the same method, gave an imaginary mode. That may mean that the crystal would distort at 0 K. These values are for the structure as given.", "Through its 6 O, Ba shares edges with 8 Ba, and corners with 2 Ba (Ba–O–Ba 180°) and 4 Si. Through its 4 O, Si shares corners with 12 Ba.", "The crystal lies 89 meV per atom above another structure of this formula, a measured one (COD 2106454) in space group I4/mcm. That structure has a formation energy of −3.157 eV per atom and 16.7 Å³ per atom, and is listed with 18 atoms in its primitive cell. On its own mesh of k-points, that structure's gap is 4.0 eV in r²SCAN.", "No moments survive from a start with parallel spins.", "The band gap is direct, at Γ."]}, "run_times": {"relaxation_and_ground_state": ["The learned potential PET-MAD, first guess at the structure, which DFT may not use (9 atoms): 17 s on 4 vCPUs (AMD EPYC).", "r²SCAN single point, 2 runs (9 atoms): 5 s (54 k-points, spin-polarised) and 9 s (256 k-points) on 4 vCPUs (AMD EPYC).", "r²SCAN relaxation (9 atoms, 54 k-points, 4 steps): 6 s on 4 vCPUs (AMD EPYC).", "r²SCAN single point with band energies, 2 runs (9 atoms, 54 k-points): 7 s (bands at 2 k-points) and 11 s (bands at 36 k-points) on 4 vCPUs (AMD EPYC).", "Together these used 3.7 vCPU-minutes."]}}